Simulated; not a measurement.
{"formula": "ZnGa4Sn", "space_group": "P6/mmm", "property": "electric field gradients and quadrupole couplings", "method": {"name": "r²SCAN", "program": "dft", "known_error": "In our tests on 74 crystals, 83 quadrupole couplings of various elements lay typically 10% from the measured ones, and within 25% four times in five, though small ones can be far off."}, "notes": ["The gradients are for atoms at rest. Vzz is the tensor's principal value of largest size. A coupling is the size of eQVzz/h, for the isotope's tabulated quadrupole moment Q (Stone, IAEA, INDC(NDS)-0833, 2021).", "Spin–orbit coupling is left out, which can move the gradients at and beside Sn. In our tests it moved some heavy elements' by next to nothing, and Bi's in Bi₂Se₃ by over half.", "The remaining notes are on the crystal's structure and ground state.", "r²SCAN puts grey tin, the reference for Sn, about 0.1 eV per atom too far below white tin, the metal (against the real difference in Mehl et al., arXiv:2010.07168). So a metal's formation energy can be about 0.1 eV too high for each Sn atom, as our fit to measured intermetallics also finds, with a wide scatter. That changes its energy above the hull only where elemental Sn is a competing phase."], "caution": "Some of these results are doubtful; see the notes after them.", "values": {"sites": {"Zn": {"Vzz_1e21_V_per_m2": 1.59, "asymmetry": 0.0, "isotope": "67Zn", "quadrupole_coupling_size_MHz": 4.69, "highest_NQR_line_MHz": 1.41}, "Ga": {"Vzz_1e21_V_per_m2": 5.47, "asymmetry": 0.0, "Vzz_axis": "along c (towards a neighbouring Ga)", "isotope": "69Ga", "quadrupole_coupling_size_MHz": 22.6, "highest_NQR_line_MHz": 11.3}, "Sn": {"Vzz_1e21_V_per_m2": 5.29, "asymmetry": 0.0}}}, "structure": {"cell": {"a": 4.483, "c": 6.786}, "sites": [["Zn", "1a", 0, 0, 0], ["Ga", "4h", "1/3", "2/3", 0.2127], ["Sn", "1b", 0, 0, 0.5]], "relaxed_in": "r²SCAN", "starting_structure": "a calculated one from the Alexandria database"}, "ground_state": {"method": "r²SCAN", "program": "dft", "energy_above_hull_meV_per_atom": 206, "magnetic_order": "none"}, "notes_on_the_results": {"notes": ["By Löwdin's projections, Ga's p orbital along the axis of Vzz holds 0.62 electrons, and the two across it 0.75 each on average. These counts move charge from anions to cations, so they compare only between sites with like neighbours, and to about 0.03 electron. In our tests an imbalance of under 0.2 electron followed the gradient poorly.", "At Zn and Sn, a coarser mesh of k-points may change the gradient by up to a quarter, or by 0.04 × 10²¹ V/m² where it is small.", "The remaining notes are on the crystal's structure and ground state.", "The crystal's relaxation moved far from the starting structure."]}, "run_times": {"this_property": ["r²SCAN single point with electric field gradients, 2 runs (6 atoms): 14 s (1,960 k-points) and 17 s (3,888 k-points) on 4 vCPUs (AMD EPYC).", "r²SCAN single point (6 atoms, 968 k-points): 11 s on 4 vCPUs (Intel Xeon).", "Together these used 2.8 vCPU-minutes."]}}